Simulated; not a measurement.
{"formula": "SrMgF4", "space_group": "Cmc2_1", "property": "point defect", "of": {"defect": "Li on Sr's site"}, "method": {"name": "r²SCAN supercell at one k-point, searched from several starting structures in PBEsol, corrected for its size, and set against HSE06's band edges", "program": "VASP 6.6.1, with our DFT code for the band edges and the permittivity, and pydefect 0.10.1 for the correction", "known_error": "Twenty-four acceptors' levels were 0.26 eV from measured ones on average, and mostly too deep, and localised holes were up to 0.8 eV too deep; formation energies were 0.5 eV off for Schottky and Frenkel pairs, nearly all in halides, and a like calculation of neutral oxygen vacancies was 0.8 eV off."}, "notes": ["Charges from +3 to −1 were calculated, in a supercell of 72 atoms whose images lie 10.9 Å apart. There, at one mean-value k-point, away from Γ, VASP relaxed 17 defect structures with PBEsol, and then, with r²SCAN, the best at each charge that the defect held. A relaxation stops, often at its first step in the second functional, once it is predicted to gain under 4 meV more in the first or 8 meV in the second, and that gain is counted. One that runs out of steps may have up to 50 meV left. The size correction (after Kumagai and Oba) uses a static permittivity of 6.8 to 16.4 by axis.", "The remaining notes are on the crystal's structure and ground state.", "The gap of a halide in r²SCAN is typically 25 to 35% too narrow, by our tests."], "caution": "Some of these results are doubtful; see the notes after them.", "structure": {"cell": {"a": 3.942, "b": 14.403, "c": 5.61}, "sites": [["Sr", "4a", 0, 0.1578, 0], ["Mg", "4a", 0, 0.4156, 0.0532], ["F", "4a", 0, 0.0844, 0.5743], ["F", "4a", 0, 0.2984, 0.2457], ["F", "4a", 0, 0.3384, 0.7684], ["F", "4a", 0, 0.4659, 0.3888]], "relaxed_in": "r²SCAN", "starting_structure": "a measured one from the Crystallography Open Database"}, "values": {"host_band_gap_eV": 9.12, "stable_charges": [0, -1], "further_charges_may_be_stable": true, "transition_levels": [{"charges": "0/-1", "above_valence_band_eV": 2.7, "below_conduction_band_eV": 6.42, "kind": "hole localised at the defect"}], "formation_energy_with_fermi_level_at_valence_band_top_eV": {"+1": 1.26, "0": 0.98, "-1": 3.68}, "formation_energy_with_fermi_level_in_mid_gap_eV": -0.88, "growth_for_these_energies": {"favours_the_defect": "most", "chemical_potentials_from_elements_at_0_K_eV": {"Li": -5.25, "Sr": -10.54}, "in_equilibrium_with": ["the phases into which the crystal would decompose, in its place", "F₂ gas at 1000 K and 1 bar", "solid SrF₂ from the Materials Project", "solid LiF from the Materials Project"]}, "unpaired_electrons": {"0": 1, "-1": 0}, "capture_of_a_carrier": {"charge_before": 0, "captures": "electron", "zero_phonon_line_eV": 6.42, "relaxation_energy_eV": 3.09, "mean_phonon_energy_meV": 53, "huang_rhys_factor": 58.6, "classical_barrier_to_nonradiative_capture_eV": 0.9, "emission_peak_if_radiative_eV": 3.34, "emission_width_at_300_K_eV": 1.08}}, "ground_state": {"method": "r²SCAN", "program": "our DFT code", "energy_above_hull_meV_per_atom": 18, "magnetic_order": "none"}, "notes_on_the_results": {"notes": ["Aligned by the mean electrostatic potential, HSE06's valence-band top lies 1.08 eV below r²SCAN's, and its conduction-band bottom 0.30 eV above r²SCAN's, whose gap is 7.75 eV with the supercell's settings. Unless it is said below, a deep level stays put while those edges move, so its depth changes by that edge's shift.", "At the level (0/−1) the hole is localised on a pair of F that were 2.80 Å apart. Its energy is taken from the orbital that it empties, in the distorted cell with that orbital filled, since r²SCAN would spread it out, and moves with the valence-band top from r²SCAN to HSE06. It isn't known whether the defect can turn positive, since no starting structure put a second hole into the first one's distortion.", "At a charge of −1, it has 4 F at 1.94 to 2.00 Å, where Sr had 9 F at 2.45 to 2.91 Å (of which 5 F are now 3.00 to 3.58 Å away), and lies 1.0 Å off the site. At a charge of 0 the defect has the localised hole. It is shared by two F, which close from 2.80 to 1.98 Å and hold 48% of its orbital each.", "At a charge of +1 it or the atoms near it can rearrange, but the best such structure that was found misses being stable by 0.28 eV where it comes nearest: it has 5 F at 1.94 to 2.41 Å, where Sr had 9 F at 2.45 to 2.91 Å (of which 4 F are now 3.00 to 3.33 Å away), and lies 1.2 Å off the site, and one F atom has moved 1.8 Å off its site.", "These energies put the crystal 18 meV per atom above its competing phases of other formulas, which is within the functional's error, so it is taken as level with them, which narrows the chemical potentials' range or fixes them.", "At a charge of 0 the defect can capture an electron from the conduction-band bottom, which frees 6.42 eV. The atoms then move, by 6.1 amu^½ Å in mass-weighted distance, and give 3.09 eV to phonons, so the emission peaks at 3.34 eV. Of that relaxation, 0.67 eV is the correction for the cell's size, mostly for the ions' polarisation beyond it. The motion and its forces are only those within the cell. By the forces that set off that motion, the phonons' mean energy is 53 meV, and so the Huang–Rhys factor is 59. That makes the band 0.95 eV wide at half its height in the cold, and 1.08 eV at 300 K. The two states' parabolas cross 0.90 eV up, which is the classical barrier to capture without light. Any error in HSE06's gap passes into these energies. Stiff modes rule the phonons' mean energy, so the Huang–Rhys factor is a lower bound. In our tests in GaN, this method's emission peaks were 0.15 to 0.9 eV too low.", "By this method a hole also traps itself in the perfect crystal, by 2.20 eV, so no more than the rest of its depth binds it to the defect.", "F₂ is taken as no richer than at 1000 K and 1 bar, and all else is at 0 K. With the Fermi level less than 5.44 eV below the conduction-band bottom its energy is below zero, so it would form until it had pushed the Fermi level back.", "Only the nearest neighbours are listed, so longer bonds may be left out. HSE06 often makes so wide a gap too narrow, by a few tenths of an eV or, in the widest, by over 2 eV, so levels may lie further from one edge or both than is given, and one just inside the true gap may be missed. The edges' error also passes into the formation energies of charged states, and of those with a shallow or localised carrier.", "Another form of this crystal is 2 meV per atom lower, so this one may be unstable to a distortion that this supercell can't hold."]}, "run_times": {"this_property": ["Our DFT code, r²SCAN single point (12 atoms, 60 k-points): 10 s on 4 vCPUs (AMD EPYC).", "Our DFT code, HSE06 single point with band energies (12 atoms, 36 k-points, bands at 3 k-points): 34 s on 16 vCPUs (AMD EPYC).", "Our DFT code, r²SCAN single point with band energies (12 atoms, 144 k-points, bands at 4 k-points): 12 s on 4 vCPUs (AMD EPYC).", "Our DFT code, r²SCAN DFPT Γ-point phonons, permittivity and Born charges with their ground state (12 atoms, 60 k-points, further k-points of its own for the field's response): 22 s on 16 vCPUs (AMD EPYC).", "pydefect, finite-size charge corrections, 25 runs: 2 to 3 s each on 4 vCPUs, summing to 55 s.", "Its runs, timed or not, include those on the perfect crystal, and any on an element, but not those behind its hull of competing phases."]}}